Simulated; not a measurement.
{"formula": "Sr2MnMoO6", "space_group": "I4/m", "property": "altermagnetism and spin splitting", "method": {"name": "r²SCAN+U (U = 1.7 eV on Mn and 2.7 eV on Mo)", "program": "dft", "known_error": "Its classing of a given order agreed with a second analysis for all 137 antiferromagnets in our tests, so it is as sure as the calculated order and structure."}, "notes": ["These values belong to the calculated collinear order, which may well not be the real one, and another order would have others.", "The remaining notes are on the crystal's structure and ground state.", "The gap in r²SCAN+U may be too narrow, but a U on Mo or W can also open a gap in a crystal that is really a metal.", "r²SCAN+U can choose the wrong magnetic order, or give one to a crystal that really has none."], "caution": "The crystal's structure or ground state is in some doubt; see the notes after the results.", "values": {"is_altermagnet": false, "largest_spin_moment_within_a_sphere_μB": 3.36}, "measured": ["Measured on Sr2MnMoO6 (P21/c): ordered moment 4.17 μB (for Mn, 1.8 K, neutron powder diffraction)."], "structure": {"cell": {"a": 5.489, "c": 8.206}, "sites": [["Sr", "4d", 0, 0.5, 0.25], ["Mn", "2a", 0, 0, 0], ["Mo", "2b", 0, 0, 0.5], ["O", "4e", 0, 0, 0.2695], ["O", "8h", 0.2008, 0.2904, 0]], "relaxed_in": "r²SCAN+U (U = 1.7 eV on Mn and 2.7 eV on Mo)", "starting_structure": "a calculated one from the Materials Project"}, "ground_state": {"method": "r²SCAN+U", "program": "dft", "energy_above_hull_meV_per_atom": 21, "magnetic_order": "antiferromagnetic"}, "notes_on_the_results": {"notes": ["In the calculated order, spins are opposed in half of the Mn–Mo pairs at 3.88 Å and in none at 4.10 Å. The real crystal's pattern can be another.", "It isn't an altermagnet, since a translation takes one spin's atoms to the other's, which makes the two spins' bands the same at every k-point. None of the orders that were searched is one.", "The remaining notes are on the crystal's structure and ground state.", "Started from a learned potential's guess instead, DFT relaxes the crystal into another form, with space group I4/m and 12.82 Å³ per atom, which is 17 meV per atom lower.", "The crystal lies 21 meV per atom above another structure of this formula, a measured one (COD 1532956) in space group P2_1/c."]}}